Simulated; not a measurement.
{"material": "amorphous Al₇₂Ti₁₉Mg₉ oxide", "family": "silicate glasses and oxynitrides", "design": {"base": "Al", "second": "Mg", "second_percent": 9, "third": "Ti", "third_percent": 19, "fourth": null, "fourth_percent": 0, "nitrogen": 0}, "nominal_atomic_percent": {"Al": 28.24, "Mg": 3.53, "O": 60.78, "Ti": 7.45}, "method": "One cell of this glass, which learned potentials quenched from the melt and DFT then relaxed. One cell's values scatter about the glass's. Springs kept the hot anions from pairing. So fast a quench leaves more disorder than a real glass has, and the composition may really crystallise or unmix. VASP then calculated the cells in r²SCAN+rVV10 at one k-point, without spin. A learned potential proposes how the ions follow a strain or a field, and directions in which it slides are pinned. That can leave one cell's modulus a fifth too high. The moduli are Voigt's averages, an upper bound. Neighbours are counted within 1.32 times the cation's usual distance to its three nearest anions, and their means are over the cations. The mean bond length averages each kind of bond's median. The formation energy is from the elements' crystals and molecules, with no correction. The electrons' responses are plain r²SCAN's. The spectrum is of independent electrons on a finer mesh, with the empty bands raised by HSE06's shift. Tauc's line is fitted where α is 30,000 to 200,000 per cm, and no gap is given where it ends well below the cells' lowest transitions. The index is at 633 nm, from ε∞ in a finite field, with that spectrum's dispersion.", "check_against_measurements": {"summary": "Against measurements on dense films and bulk glasses of oxides and oxynitrides, this method's mean error, and its root-mean-square error in a change, were: density 1% low and 5% (45 cases); Young's modulus 18% low and 21% (29 cases); index 1% high and 3% (34 cases); dielectric constant κ 3% low and 37% (76 cases); Tauc gap 13% low and 23% (31 cases, and 1 with no value). Over amorphous materials of all sorts, they were 1% high and 2% for 50 bond lengths, and 1% high and 13% for 53 coordination numbers. No formation energy or thermal conductivity was compared.", "properties": {"density": {"bar": "met", "least_change_taken_as_resolved": "12%"}, "Young's modulus": {"bar": "missed, with an error in a change of 21% (23% among films), against a bar of 11% and 64% for predicting no change", "least_change_taken_as_resolved": "26%"}, "refractive index": {"bar": "missed, with an error in a change of 4.1% among films, against a bar of 3.5% and 19% for predicting no change", "least_change_taken_as_resolved": "7%"}, "dielectric constant κ": {"bar": "missed, with an error in a change of 37% (45% among films), against a bar of 15% and 90% for predicting no change", "least_change_taken_as_resolved": "45%"}, "Tauc gap": {"bar": "missed, with an error in a change of 23%, against a bar of 9% and 39% for predicting no change", "least_change_taken_as_resolved": "26%"}, "mean bond length": {"bar": "missed, with an error in a change of 2.7% among films, against a bar of 2% and 22% for predicting no change", "least_change_taken_as_resolved": "4%"}, "mean coordination number": {"bar": "missed, with an error in a change of 13% (15% among films), against a bar of 10% and 69% for predicting no change", "least_change_taken_as_resolved": "17%"}}}, "atoms_in_the_cell": {"Al": 28, "Mg": 4, "O": 60, "Ti": 7}, "density_g_per_cm3": 3.553, "youngs_modulus_gpa": 176.226, "mean_coordination": 5.231, "mean_bond_length_angstrom": 1.901, "formation_energy_ev_per_atom": -3.223, "static_dielectric_constant": 15.541, "refractive_index": 1.873, "tauc_gap_ev": 4.199, "bulk_modulus_gpa": 127.103, "shear_modulus_gpa": 69.44, "electronic_dielectric_constant": 3.406, "hse06_gap_between_levels_at_gamma_ev": 4.302, "failures": [], "structure_from_the_learned_potential": {"cubic_cell_side_angstrom": 10.04, "positions_angstrom": {"Al": [[3.47, 1.6, 1.932], [6.436, 1.49, 5.641], [2.926, 3.468, 9.152], [0.078, 8.026, 4.075], [1.517, 8.062, 6.794], [2.521, 9.059, 4.687], [8.527, 2.818, 3.37], [2.013, 0.861, 9.874], [6.172, 6.084, 6.12], [3.459, 5.595, 7.36], [8.1, 7.611, 1.638], [5.312, 9.814, 3.074], [6.233, 6.988, 8.768], [4.963, 8.672, 6.68], [1.522, 2.709, 6.793], [9.629, 0.774, 5.287], [3.933, 6.104, 0.603], [3.804, 1.318, 7.62], [7.396, 8.895, 4.522], [2.784, 8.482, 2.1], [6.135, 3.484, 8.331], [6.692, 1.766, 1.284], [8.465, 7.928, 6.664], [10.008, 3.281, 0.651], [8.187, 5.882, 3.811], [1.008, 5.381, 8.474], [2.646, 6.177, 4.451], [3.789, 1.814, 4.721]], "Mg": [[0.898, 5.942, 1.503], [8.452, 5.699, 8.916], [5.418, 4.11, 3.638], [5.422, 6.924, 3.101]], "O": [[7.982, 9.616, 6.319], [3.21, 8.682, 6.349], [9.928, 7.934, 7.526], [2.501, 0.175, 1.469], [1.325, 9.294, 9.33], [9.047, 9.554, 3.937], [5.194, 1.262, 2.088], [6.381, 0.276, 4.324], [3.496, 7.604, 3.712], [5.999, 8.791, 8.231], [0.28, 1.674, 3.733], [8.563, 7.347, 4.984], [2.172, 4.205, 7.589], [1.324, 3.721, 5.266], [1.38, 8.91, 3.18], [2.073, 6.658, 7.737], [3.763, 5.408, 5.547], [1.942, 5.22, 3.134], [3.819, 0.158, 9.072], [4.975, 6.624, 7.38], [2.073, 1.865, 8.377], [3.739, 0.179, 3.993], [4.582, 8.806, 1.794], [0.946, 9.562, 5.663], [1.324, 7.172, 5.147], [4.934, 7.379, 9.92], [6.863, 8.349, 2.829], [5.286, 2.641, 4.923], [3.675, 5.101, 9.252], [7.151, 2.064, 7.471], [9.349, 8.943, 1.256], [2.837, 1.69, 6.124], [4.93, 5.323, 1.885], [9.881, 3.735, 2.369], [4.475, 2.9, 8.107], [8.279, 1.386, 2.095], [7.461, 6.731, 7.385], [7.475, 5.93, 2.109], [9.895, 2.085, 6.584], [2.531, 7.025, 1.159], [7.701, 7.415, 9.926], [6.42, 5.677, 4.39], [3.062, 2.64, 3.311], [8.061, 2.028, 4.982], [6.824, 4.348, 6.759], [3.067, 2.416, 0.511], [6.02, 7.951, 5.448], [6.288, 2.927, 0.044], [9.545, 4.685, 7.549], [0.129, 6.524, 9.668], [0.434, 1.555, 0.697], [1.239, 4.251, 9.947], [6.938, 3.344, 2.498], [8.733, 4.36, 4.586], [6.419, 5.185, 9.211], [8.796, 9.951, 8.797], [9.53, 6.854, 2.797], [5.191, 0.509, 6.681], [6.534, 0.353, 0.037], [8.549, 4.165, 0.21]], "Ti": [[6.859, 4.575, 0.954], [9.864, 8.451, 9.42], [5.048, 9.266, 9.996], [1.363, 3.515, 3.585], [8.579, 3.597, 6.351], [9.888, 0.442, 2.192], [7.253, 0.302, 8.209]]}}, "structure_relaxed_by_dft": {"cubic_cell_side_angstrom": 10.012, "positions_angstrom": {"Al": [[3.456, 1.59, 1.927], [6.414, 1.487, 5.627], [2.918, 3.458, 9.126], [0.074, 8.0, 4.073], [1.506, 8.051, 6.794], [2.509, 9.042, 4.69], [8.512, 2.796, 3.354], [1.996, 0.862, 9.845], [6.132, 6.063, 6.092], [3.451, 5.584, 7.352], [8.081, 7.586, 1.621], [5.297, 9.787, 3.064], [6.222, 6.972, 8.743], [4.946, 8.634, 6.674], [1.508, 2.706, 6.771], [9.583, 0.76, 5.294], [3.916, 6.092, 0.603], [3.79, 1.306, 7.593], [7.374, 8.871, 4.5], [2.768, 8.458, 2.102], [6.114, 3.472, 8.305], [6.694, 1.752, 1.287], [8.431, 7.9, 6.643], [9.973, 3.265, 0.638], [8.169, 5.863, 3.794], [1.005, 5.364, 8.448], [2.631, 6.152, 4.448], [3.777, 1.815, 4.705]], "Mg": [[0.889, 5.912, 1.497], [8.432, 5.677, 8.886], [5.409, 4.097, 3.618], [5.391, 6.911, 3.1]], "O": [[7.977, 9.599, 6.295], [3.197, 8.675, 6.347], [9.887, 7.905, 7.51], [2.463, 0.175, 1.474], [1.341, 9.265, 9.283], [9.021, 9.528, 3.922], [5.179, 1.25, 2.068], [6.364, 0.279, 4.309], [3.47, 7.587, 3.711], [5.999, 8.774, 8.211], [0.283, 1.669, 3.732], [8.534, 7.327, 4.966], [2.17, 4.193, 7.564], [1.309, 3.732, 5.253], [1.362, 8.902, 3.177], [2.065, 6.645, 7.722], [3.766, 5.401, 5.542], [1.943, 5.208, 3.115], [3.816, 0.155, 9.047], [4.951, 6.637, 7.365], [2.062, 1.861, 8.353], [3.723, 0.183, 3.976], [4.558, 8.779, 1.796], [0.933, 9.533, 5.657], [1.318, 7.152, 5.139], [4.933, 7.361, 9.903], [6.843, 8.321, 2.809], [5.272, 2.641, 4.906], [3.67, 5.091, 9.223], [7.145, 2.064, 7.449], [9.336, 8.914, 1.254], [2.821, 1.686, 6.102], [4.912, 5.311, 1.884], [9.851, 3.728, 2.356], [4.459, 2.884, 8.085], [8.281, 1.376, 2.087], [7.432, 6.703, 7.358], [7.467, 5.899, 2.088], [9.859, 2.078, 6.579], [2.511, 7.012, 1.148], [7.689, 7.404, 9.883], [6.406, 5.66, 4.367], [3.051, 2.634, 3.3], [8.04, 2.02, 4.971], [6.788, 4.334, 6.734], [3.062, 2.406, 0.508], [6.005, 7.934, 5.426], [6.276, 2.912, 0.041], [9.521, 4.678, 7.513], [0.126, 6.502, 9.65], [0.432, 1.547, 0.69], [1.239, 4.236, 9.92], [6.918, 3.323, 2.486], [8.704, 4.341, 4.575], [6.399, 5.169, 9.185], [8.795, 9.938, 8.777], [9.509, 6.834, 2.788], [5.182, 0.507, 6.666], [6.536, 0.342, 0.045], [8.523, 4.141, 0.185]], "Ti": [[6.828, 4.556, 0.944], [9.847, 8.424, 9.395], [5.04, 9.241, 9.978], [1.358, 3.509, 3.572], [8.545, 3.581, 6.331], [9.918, 0.418, 2.202], [7.247, 0.306, 8.195]]}}, "run_times": ["melt and quench on the learned potential PET-MAD-S 1.6 (with VASP's single points, to correct its pressure), 6 runs (97 to 100 atoms): 2,871 to 7,190 s each on 4 vCPUs (AMD EPYC, Intel Xeon).", "r²SCAN+rVV10 relaxation in VASP, 6 runs (97 to 100 atoms): 343 to 1,206 s each on 16 vCPUs (AMD EPYC, Intel Xeon).", "r²SCAN response to a field in VASP, 4 runs (99 to 100 atoms): 580 to 1,589 s each on 16 vCPUs (AMD EPYC, Intel Xeon).", "r²SCAN+rVV10 force constants in VASP, 4 runs (99 to 100 atoms): 494 to 685 s each on 16 vCPUs (AMD EPYC).", "r²SCAN+rVV10 elastic constants in VASP, 6 runs (97 to 100 atoms): 590 to 1,050 s each on 16 vCPUs (AMD EPYC).", "HSE06 levels in VASP, 4 runs (99 to 100 atoms): 133 to 196 s each on 16 vCPUs (AMD EPYC).", "r²SCAN optical spectrum in VASP, 4 runs (99 to 100 atoms): 324 to 632 s each on 16 vCPUs (AMD EPYC, Intel Xeon)."]}